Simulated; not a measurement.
{"material": "amorphous Hf₀.₈Si₀.₂O₂ on GaAs", "family": "amorphous insulators on silicon, germanium and other cubic channels", "design": {"channel": "GaAs", "host": "Hf", "guest": "Si", "share": 0.2, "nitrogen": 0}, "what": "one periodic stack of amorphous Hf₀.₈Si₀.₂O₂ and GaAs(001), with two interfaces", "formula": "Ga48Hf36As40O102Si9", "method": "A stack is periodic, with two abrupt interfaces on GaAs(001), and has no native oxide, interlayer, hydrogen or fixed charge. Both of the channel's faces end in Ga. The insulator has just enough extra anions to take the electrons of the faces' cut bonds. The insulator was melted and quenched between the faces by the learned potential PET-MAD, with every mass set to 25 u, under restraints that keep the channel whole, its back bonds free of anions, the anions apart and the film unpolarised. Then r²SCAN relaxed it for up to about eight steps at one k-point, with the channel's inner planes held, and lined up the two sides by the potentials at their atoms. The insulator's edges are medians over 6 cells of the glass alone, which PET-MAD quenched and r²SCAN relaxed. They are from PBE0 with 1/ε∞ of exact exchange, in one snapshot of PET-MAD's zero-point and 300 K vibrations. The channel's edges are HSE06's at r²SCAN's lattice, with the valence edge raised as spin–orbit coupling raises r²SCAN's. The code is our DFT code, but for the channel's lattice and spin–orbit shift and the glass's ε∞, which are VASP's.", "check_against_measurements": {"summary": "This method failed its check, against internal photoemission from one group on 12 channels and photoemission from seven groups on silicon. Between channels, a change in the insulator's conduction edge over the channel's valence edge was 0.68 eV off (root mean square), where 0.5 was allowed and predicting no change gives 0.70. A change of insulator was 0.69 eV off for electrons, against 0.64, and 0.87 for holes, against 0.92. Without silica, both were about twice as far off as predicting no change. Against internal photoemission, the conduction edges of insulators other than silica lay 0.5 eV too low on silicon, on average, and 0.5 eV too high on germanium. Barriers for holes were 0.7 eV too high on average, and Al₂O₃'s and HfO₂'s on silicon 0.9 to 2.3 eV too high. Nine of the alloy channels weren't compared, SiGe among them. The channel's gap, which the barrier for electrons subtracts, is unchecked, as are the density, the permittivity and the bonds.", "properties": {}}, "caveats": ["The potential feels no long-range field, and it sets where the ions near the interface end up, and so the interface's dipole. Melting eight pairs again in r²SCAN moved their mean barriers by up to 0.7 eV, and the standard errors leave that out.", "A stack has a gap if r²SCAN gives it over 0.3 eV at its one k-point. The others are averaged in, and the mean is unsound if they are the majority.", "By our own rule, a cell is partly crystallised if its cations' strongest Bragg peak is over half a perfect crystal's. Glassy ones have 0.15 to 0.4 of it, and some lie between.", "The hybrid's gaps of these glasses can miss those of real films by about 2 eV either way. Silica's is 9.9 eV against a measured 8.9 (Afanas'ev and Stesmans, 2000)."], "this_stack": {"electron_barrier_ev": 2.215, "hole_barrier_ev": 3.151, "r2scan_gap_at_one_k_point_ev": 1.841}, "mean_of_all_stacks": {"electron_barrier_ev": 2.361, "hole_barrier_ev": 3.006, "percent_with_a_gap": 90.0}, "partly_crystallised": false, "strongest_bragg_peak_of_the_cations": 0.187, "mean_atom_of_the_channel_faces": {"bonds_to_insulator_anions": 2.062, "bonds_to_insulator_cations": 0.0, "bonds_along_the_face": 0.0, "share_with_under_four_bonds": 0.0}, "largest_force_left_ev_angstrom": 0.102, "quench_ps": 13.8, "structure_from_learned_potential": {"lattice_angstrom": [[11.336, 0.0, 0.0], [0.0, 11.336, 0.0], [0.0, 0.0, 32.618]], "sites_fractional": [["Ga", 0.9903, 0.9978, 0.4406], ["Ga", 0.2095, 0.2262, 0.4339], ["Ga", 0.9955, 0.5019, 0.4264], ["Ga", 0.2119, 0.7073, 0.4329], ["Ga", 0.4975, 0.0105, 0.4437], ["Ga", 0.7757, 0.2819, 0.4337], ["Ga", 0.5028, 0.4886, 0.4302], ["Ga", 0.7669, 0.7782, 0.4255], ["As", 0.1211, 0.3709, 0.388], ["As", 0.3678, 0.1221, 0.3964], ["As", 0.118, 0.8701, 0.3952], ["As", 0.3708, 0.619, 0.3919], ["As", 0.6254, 0.3652, 0.3885], ["As", 0.8746, 0.1256, 0.394], ["As", 0.6126, 0.8864, 0.392], ["As", 0.8701, 0.6289, 0.3868], ["Ga", 0.9952, 0.2451, 0.3468], ["Ga", 0.2478, 0.9948, 0.3506], ["Ga", 0.0018, 0.7524, 0.3469], ["Ga", 0.2504, 0.498, 0.3466], ["Ga", 0.4944, 0.2409, 0.3486], ["Ga", 0.7464, 0.003, 0.3487], ["Ga", 0.4966, 0.7504, 0.3487], ["Ga", 0.7453, 0.4972, 0.3464], ["As", 0.125, 0.125, 0.3041], ["As", 0.375, 0.375, 0.3041], ["As", 0.125, 0.625, 0.3041], ["As", 0.375, 0.875, 0.3041], ["As", 0.625, 0.125, 0.3041], ["As", 0.875, 0.375, 0.3041], ["As", 0.625, 0.625, 0.3041], ["As", 0.875, 0.875, 0.3041], ["Ga", 0.0, 0.0, 0.2607], ["Ga", 0.25, 0.25, 0.2607], ["Ga", 0.0, 0.5, 0.2607], ["Ga", 0.25, 0.75, 0.2607], ["Ga", 0.5, 0.0, 0.2607], ["Ga", 0.75, 0.25, 0.2607], ["Ga", 0.5, 0.5, 0.2607], ["Ga", 0.75, 0.75, 0.2607], ["As", 0.125, 0.375, 0.2172], ["As", 0.375, 0.125, 0.2172], ["As", 0.125, 0.875, 0.2172], ["As", 0.375, 0.625, 0.2172], ["As", 0.625, 0.375, 0.2172], ["As", 0.875, 0.125, 0.2172], ["As", 0.625, 0.875, 0.2172], ["As", 0.875, 0.625, 0.2172], ["Ga", 0.0, 0.25, 0.1738], ["Ga", 0.25, 0.0, 0.1738], ["Ga", 0.0, 0.75, 0.1738], ["Ga", 0.25, 0.5, 0.1738], ["Ga", 0.5, 0.25, 0.1738], ["Ga", 0.75, 0.0, 0.1738], ["Ga", 0.5, 0.75, 0.1738], ["Ga", 0.75, 0.5, 0.1738], ["As", 0.125, 0.125, 0.1303], ["As", 0.375, 0.375, 0.1303], ["As", 0.125, 0.625, 0.1303], ["As", 0.375, 0.875, 0.1303], ["As", 0.625, 0.125, 0.1303], ["As", 0.875, 0.375, 0.1303], ["As", 0.625, 0.625, 0.1303], ["As", 0.875, 0.875, 0.1303], ["Ga", 0.0015, 0.0016, 0.0855], ["Ga", 0.2545, 0.246, 0.086], ["Ga", 0.0042, 0.4976, 0.0902], ["Ga", 0.2547, 0.7511, 0.084], ["Ga", 0.5027, 0.9963, 0.0868], ["Ga", 0.7457, 0.2516, 0.0871], ["Ga", 0.4975, 0.5009, 0.0833], ["Ga", 0.7442, 0.7548, 0.0881], ["As", 0.1346, 0.3841, 0.0457], ["As", 0.3769, 0.1124, 0.0425], ["As", 0.1298, 0.8813, 0.0412], ["As", 0.3895, 0.6409, 0.035], ["As", 0.6132, 0.359, 0.0419], ["As", 0.8718, 0.1298, 0.0427], ["As", 0.6311, 0.8837, 0.0399], ["As", 0.8667, 0.6169, 0.0527], ["Ga", 0.9797, 0.284, 0.009], ["Ga", 0.2735, 0.9825, 0.9933], ["Ga", 0.9897, 0.7417, 0.0135], ["Ga", 0.23, 0.5352, 0.0015], ["Ga", 0.5051, 0.2139, 0.994], ["Ga", 0.7351, 0.0327, 0.995], ["Ga", 0.5047, 0.7957, 0.9854], ["Ga", 0.7499, 0.4877, 0.0088], ["Si", 0.4637, 0.2006, 0.5675], ["O", 0.0448, 0.4951, 0.8886], ["O", 0.4845, 0.5176, 0.9188], ["Hf", 0.2212, 0.0011, 0.7151], ["O", 0.1572, 0.0974, 0.5609], ["O", 0.2332, 0.5187, 0.9437], ["O", 0.1932, 0.287, 0.4883], ["O", 0.4448, 0.9157, 0.4847], ["O", 0.8858, 0.4051, 0.4551], ["O", 0.7913, 0.2085, 0.7012], ["Hf", 0.4088, 0.247, 0.7401], ["O", 0.1291, 0.2422, 0.8132], ["Hf", 0.7966, 0.7189, 0.8375], ["Hf", 0.1423, 0.0582, 0.6213], ["Si", 0.7205, 0.2135, 0.6566], ["O", 0.0998, 0.6377, 0.9899], ["Hf", 0.7466, 0.4961, 0.6482], ["O", 0.0821, 0.4665, 0.6007], ["O", 0.8377, 0.0581, 0.8028], ["O", 0.7927, 0.9932, 0.942], ["Si", 0.7878, 0.5146, 0.7482], ["O", 0.1067, 0.6882, 0.763], ["O", 0.2889, 0.4575, 0.8533], ["O", 0.9798, 0.6854, 0.6071], ["O", 0.7172, 0.7845, 0.5617], ["O", 0.5582, 0.5616, 0.6312], ["O", 0.6647, 0.8904, 0.858], ["O", 0.8595, 0.7954, 0.8882], ["O", 0.9613, 0.0213, 0.5019], ["O", 0.2436, 0.9694, 0.78], ["O", 0.7689, 0.816, 0.7884], ["O", 0.8921, 0.7947, 0.971], ["O", 0.092, 0.8778, 0.7116], ["O", 0.9595, 0.5533, 0.525], ["Hf", 0.6137, 0.4621, 0.8858], ["Hf", 0.3574, 0.3964, 0.9187], ["O", 0.7444, 0.2669, 0.4922], ["O", 0.548, 0.868, 0.6464], ["O", 0.5981, 0.1984, 0.5493], ["O", 0.4132, 0.076, 0.7131], ["O", 0.4818, 0.0489, 0.8855], ["O", 0.3046, 0.4868, 0.6435], ["O", 0.6159, 0.8174, 0.9409], ["O", 0.1447, 0.6556, 0.6854], ["O", 0.2186, 0.2844, 0.8984], ["O", 0.6341, 0.1387, 0.7863], ["Hf", 0.1403, 0.5036, 0.6564], ["O", 0.085, 0.0914, 0.6824], ["O", 0.378, 0.1899, 0.5286], ["O", 0.6523, 0.3409, 0.6465], ["Hf", 0.473, 0.0245, 0.6564], ["Hf", 0.3351, 0.3585, 0.516], ["O", 0.2907, 0.8118, 0.7287], ["Hf", 0.1279, 0.3754, 0.8561], ["O", 0.3798, 0.88, 0.9602], ["O", 0.0995, 0.5975, 0.4561], ["O", 0.6586, 0.3412, 0.8321], ["Hf", 0.8226, 0.8941, 0.5127], ["Hf", 0.9718, 0.2322, 0.6806], ["O", 0.2575, 0.0642, 0.9447], ["Hf", 0.1059, 0.1444, 0.9203], ["O", 0.947, 0.644, 0.8213], ["Hf", 0.5522, 0.1954, 0.8445], ["Hf", 0.1319, 0.6139, 0.5202], ["O", 0.8715, 0.8819, 0.4518], ["O", 0.1066, 0.3659, 0.6951], ["O", 0.6261, 0.1103, 0.6565], ["Si", 0.1572, 0.7544, 0.7212], ["O", 0.5396, 0.5167, 0.8291], ["Hf", 0.2471, 0.1126, 0.8134], ["Hf", 0.7662, 0.697, 0.9362], ["O", 0.8776, 0.2808, 0.8142], ["O", 0.51, 0.6617, 0.5036], ["O", 0.9075, 0.4111, 0.657], ["O", 0.0543, 0.9146, 0.6076], ["O", 0.6021, 0.1, 0.9671], ["Hf", 0.8408, 0.652, 0.5699], ["O", 0.7001, 0.1231, 0.8729], ["Hf", 0.0714, 0.1571, 0.5151], ["Hf", 0.8699, 0.1548, 0.8552], ["O", 0.6354, 0.5742, 0.4455], ["O", 0.4049, 0.3062, 0.9658], ["O", 0.2817, 0.996, 0.6536], ["Hf", 0.8019, 0.2075, 0.7675], ["O", 0.489, 0.3141, 0.8825], ["O", 0.0333, 0.2748, 0.9563], ["O", 0.9589, 0.2905, 0.5374], ["Hf", 0.9618, 0.9094, 0.9265], ["O", 0.946, 0.7986, 0.5441], ["O", 0.2959, 0.3867, 0.7589], ["Si", 0.0449, 0.7924, 0.5837], ["O", 0.8407, 0.2078, 0.6284], ["Hf", 0.6392, 0.9809, 0.9106], ["O", 0.5857, 0.1298, 0.4659], ["Hf", 0.337, 0.9553, 0.8997], ["O", 0.7335, 0.3808, 0.7578], ["Si", 0.0212, 0.5915, 0.7839], ["O", 0.913, 0.5827, 0.9376], ["O", 0.2479, 0.5006, 0.5337], ["O", 0.7166, 0.5634, 0.7892], ["O", 0.5119, 0.3907, 0.7696], ["Si", 0.6595, 0.1531, 0.5073], ["O", 0.4497, 0.7753, 0.575], ["O", 0.3595, 0.6543, 0.7879], ["Hf", 0.5879, 0.7413, 0.609], ["O", 0.4048, 0.1844, 0.807], ["Hf", 0.4583, 0.4152, 0.6375], ["O", 0.1017, 0.7972, 0.9162], ["O", 0.7381, 0.5534, 0.7047], ["O", 0.4299, 0.4069, 0.4708], ["O", 0.9843, 0.0431, 0.8832], ["Hf", 0.9595, 0.3475, 0.5987], ["O", 0.9283, 0.5357, 0.7499], ["O", 0.72, 0.7584, 0.4815], ["O", 0.0398, 0.0276, 0.9607], ["O", 0.6846, 0.586, 0.9712], ["O", 0.8186, 0.457, 0.5813], ["O", 0.7536, 0.6557, 0.623], ["O", 0.8674, 0.391, 0.9871], ["Hf", 0.3774, 0.4936, 0.8023], ["O", 0.7582, 0.3764, 0.9075], ["O", 0.7104, 0.6185, 0.8808], ["O", 0.5179, 0.8975, 0.782], ["O", 0.7276, 0.0341, 0.5198], ["O", 0.0666, 0.2256, 0.6232], ["Hf", 0.1255, 0.326, 0.756], ["O", 0.9757, 0.2316, 0.7427], ["O", 0.7216, 0.5572, 0.5208], ["O", 0.4365, 0.1143, 0.6047], ["Hf", 0.3982, 0.7846, 0.518], ["O", 0.1119, 0.108, 0.4545], ["O", 0.0958, 0.471, 0.7967], ["Hf", 0.8422, 0.4189, 0.5156], ["Hf", 0.9171, 0.3998, 0.9262], ["O", 0.4376, 0.3125, 0.6862], ["Si", 0.6429, 0.6372, 0.4894], ["O", 0.2179, 0.0572, 0.8696], ["O", 0.9882, 0.2716, 0.8835], ["Hf", 0.6738, 0.9529, 0.8017], ["O", 0.343, 0.8534, 0.8511], ["O", 0.2322, 0.1763, 0.7454], ["O", 0.4366, 0.3419, 0.5801], ["Hf", 0.0869, 0.629, 0.9286], ["Hf", 0.3638, 0.8284, 0.7901], ["O", 0.2525, 0.7266, 0.488], ["Si", 0.6287, 0.4372, 0.7959], ["O", 0.163, 0.7441, 0.5614]]}, "structure_after_r2scan": {"lattice_angstrom": [[11.336, 0.0, 0.0], [0.0, 11.336, 0.0], [0.0, 0.0, 32.618]], "sites_fractional": [["Ga", 0.9939, 0.0008, 0.4399], ["Ga", 0.2135, 0.228, 0.4333], ["Ga", 0.9979, 0.5045, 0.4259], ["Ga", 0.2158, 0.7088, 0.4322], ["Ga", 0.5, 0.0122, 0.4444], ["Ga", 0.7774, 0.2859, 0.4338], ["Ga", 0.5069, 0.4924, 0.4303], ["Ga", 0.771, 0.78, 0.4253], ["As", 0.1235, 0.3726, 0.388], ["As", 0.3698, 0.1218, 0.3964], ["As", 0.1207, 0.8707, 0.3948], ["As", 0.3737, 0.6205, 0.3917], ["As", 0.6263, 0.3659, 0.3886], ["As", 0.8757, 0.1294, 0.3942], ["As", 0.615, 0.8876, 0.3928], ["As", 0.8713, 0.6301, 0.3866], ["Ga", 0.9966, 0.2469, 0.3467], ["Ga", 0.2488, 0.9958, 0.3502], ["Ga", 0.003, 0.7533, 0.3466], ["Ga", 0.252, 0.4993, 0.3465], ["Ga", 0.4947, 0.241, 0.3485], ["Ga", 0.7479, 0.0044, 0.3489], ["Ga", 0.4991, 0.752, 0.3487], ["Ga", 0.7458, 0.4978, 0.3465], ["As", 0.125, 0.125, 0.3041], ["As", 0.375, 0.375, 0.3041], ["As", 0.125, 0.625, 0.3041], ["As", 0.375, 0.875, 0.3041], ["As", 0.625, 0.125, 0.3041], ["As", 0.875, 0.375, 0.3041], ["As", 0.625, 0.625, 0.3041], ["As", 0.875, 0.875, 0.3041], ["Ga", 0.0, 0.0, 0.2607], ["Ga", 0.25, 0.25, 0.2607], ["Ga", 0.0, 0.5, 0.2607], ["Ga", 0.25, 0.75, 0.2607], ["Ga", 0.5, 0.0, 0.2607], ["Ga", 0.75, 0.25, 0.2607], ["Ga", 0.5, 0.5, 0.2607], ["Ga", 0.75, 0.75, 0.2607], ["As", 0.125, 0.375, 0.2172], ["As", 0.375, 0.125, 0.2172], ["As", 0.125, 0.875, 0.2172], ["As", 0.375, 0.625, 0.2172], ["As", 0.625, 0.375, 0.2172], ["As", 0.875, 0.125, 0.2172], ["As", 0.625, 0.875, 0.2172], ["As", 0.875, 0.625, 0.2172], ["Ga", 0.0, 0.25, 0.1738], ["Ga", 0.25, 0.0, 0.1738], ["Ga", 0.0, 0.75, 0.1738], ["Ga", 0.25, 0.5, 0.1738], ["Ga", 0.5, 0.25, 0.1738], ["Ga", 0.75, 0.0, 0.1738], ["Ga", 0.5, 0.75, 0.1738], ["Ga", 0.75, 0.5, 0.1738], ["As", 0.125, 0.125, 0.1303], ["As", 0.375, 0.375, 0.1303], ["As", 0.125, 0.625, 0.1303], ["As", 0.375, 0.875, 0.1303], ["As", 0.625, 0.125, 0.1303], ["As", 0.875, 0.375, 0.1303], ["As", 0.625, 0.625, 0.1303], ["As", 0.875, 0.875, 0.1303], ["Ga", 0.0034, 0.9997, 0.0858], ["Ga", 0.2558, 0.2452, 0.086], ["Ga", 0.0058, 0.4963, 0.09], ["Ga", 0.2559, 0.7496, 0.0841], ["Ga", 0.5027, 0.9967, 0.0863], ["Ga", 0.7469, 0.2505, 0.0872], ["Ga", 0.4985, 0.5003, 0.0833], ["Ga", 0.745, 0.7536, 0.088], ["As", 0.1371, 0.3834, 0.0453], ["As", 0.3751, 0.1114, 0.0419], ["As", 0.1304, 0.8784, 0.0411], ["As", 0.3925, 0.6418, 0.0352], ["As", 0.6148, 0.3583, 0.0419], ["As", 0.875, 0.1284, 0.0433], ["As", 0.6339, 0.8832, 0.0398], ["As", 0.8675, 0.6154, 0.0526], ["Ga", 0.9823, 0.2823, 0.0094], ["Ga", 0.2713, 0.9799, 0.9926], ["Ga", 0.9906, 0.7386, 0.0129], ["Ga", 0.2334, 0.5351, 0.0018], ["Ga", 0.5086, 0.2127, 0.9949], ["Ga", 0.7406, 0.0306, 0.9957], ["Ga", 0.509, 0.7975, 0.9846], ["Ga", 0.7528, 0.4865, 0.0085], ["Si", 0.4656, 0.1984, 0.566], ["O", 0.0511, 0.4875, 0.8893], ["O", 0.4869, 0.517, 0.9173], ["Hf", 0.2266, 0.9939, 0.7134], ["O", 0.1621, 0.1034, 0.5592], ["O", 0.2389, 0.5155, 0.9443], ["O", 0.1957, 0.2909, 0.4875], ["O", 0.4492, 0.9192, 0.4864], ["O", 0.8883, 0.4083, 0.4549], ["O", 0.7965, 0.2002, 0.6997], ["Hf", 0.4171, 0.238, 0.7396], ["O", 0.1354, 0.2327, 0.813], ["Hf", 0.8081, 0.7063, 0.8364], ["Hf", 0.1535, 0.0607, 0.6195], ["Si", 0.728, 0.2073, 0.6546], ["O", 0.1025, 0.6359, 0.9898], ["Hf", 0.7526, 0.4928, 0.646], ["O", 0.0872, 0.4647, 0.6016], ["O", 0.8424, 0.0523, 0.8019], ["O", 0.7998, 0.9932, 0.9428], ["Si", 0.7931, 0.5066, 0.7466], ["O", 0.1121, 0.6794, 0.7616], ["O", 0.2934, 0.4489, 0.852], ["O", 0.9881, 0.6909, 0.6056], ["O", 0.7238, 0.7878, 0.5623], ["O", 0.5675, 0.5548, 0.6308], ["O", 0.6631, 0.9041, 0.8571], ["O", 0.8612, 0.7933, 0.8863], ["O", 0.9641, 0.0258, 0.5015], ["O", 0.2482, 0.9606, 0.7785], ["O", 0.7748, 0.8067, 0.7896], ["O", 0.894, 0.7921, 0.9699], ["O", 0.0978, 0.8707, 0.7113], ["O", 0.9638, 0.5564, 0.5244], ["Hf", 0.616, 0.4604, 0.8845], ["Hf", 0.3617, 0.3934, 0.9181], ["O", 0.7464, 0.2703, 0.4924], ["O", 0.5545, 0.8645, 0.6466], ["O", 0.6012, 0.1968, 0.5493], ["O", 0.422, 0.0681, 0.7123], ["O", 0.4867, 0.0534, 0.8876], ["O", 0.315, 0.4781, 0.6449], ["O", 0.6208, 0.8197, 0.9407], ["O", 0.1516, 0.6483, 0.6845], ["O", 0.2199, 0.2828, 0.8993], ["O", 0.6393, 0.1336, 0.7864], ["Hf", 0.1505, 0.4958, 0.6564], ["O", 0.0932, 0.0857, 0.6806], ["O", 0.3818, 0.1911, 0.5267], ["O", 0.6605, 0.3351, 0.6451], ["Hf", 0.4786, 0.0207, 0.655], ["Hf", 0.3378, 0.361, 0.5155], ["O", 0.2971, 0.8025, 0.7273], ["Hf", 0.1315, 0.3689, 0.8555], ["O", 0.3818, 0.8795, 0.9601], ["O", 0.103, 0.5997, 0.4554], ["O", 0.6658, 0.3382, 0.8319], ["Hf", 0.8275, 0.898, 0.5116], ["Hf", 0.9778, 0.2257, 0.6793], ["O", 0.2634, 0.0663, 0.9447], ["Hf", 0.1093, 0.1406, 0.9197], ["O", 0.958, 0.6324, 0.8208], ["Hf", 0.559, 0.1921, 0.8444], ["Hf", 0.1365, 0.6168, 0.519], ["O", 0.8764, 0.8841, 0.4511], ["O", 0.1124, 0.3595, 0.6951], ["O", 0.6322, 0.1051, 0.6538], ["Si", 0.1633, 0.7469, 0.7201], ["O", 0.5446, 0.513, 0.827], ["Hf", 0.2532, 0.1024, 0.8124], ["Hf", 0.7686, 0.6948, 0.9353], ["O", 0.8831, 0.2753, 0.8124], ["O", 0.5154, 0.6666, 0.503], ["O", 0.9106, 0.4032, 0.6566], ["O", 0.0636, 0.9194, 0.606], ["O", 0.6073, 0.099, 0.9687], ["Hf", 0.8477, 0.6562, 0.5694], ["O", 0.7085, 0.1297, 0.8752], ["Hf", 0.0747, 0.1611, 0.5136], ["Hf", 0.8749, 0.1498, 0.8538], ["O", 0.6416, 0.5742, 0.446], ["O", 0.4126, 0.3059, 0.9652], ["O", 0.2888, 0.9912, 0.6525], ["Hf", 0.8095, 0.1997, 0.7658], ["O", 0.4917, 0.3124, 0.8809], ["O", 0.0329, 0.2671, 0.9563], ["O", 0.9642, 0.2938, 0.5366], ["Hf", 0.9661, 0.9043, 0.9254], ["O", 0.9524, 0.8046, 0.5431], ["O", 0.3026, 0.377, 0.7583], ["Si", 0.0525, 0.7975, 0.5818], ["O", 0.8487, 0.2009, 0.6267], ["Hf", 0.6454, 0.9864, 0.9115], ["O", 0.5855, 0.1353, 0.4655], ["Hf", 0.3434, 0.9572, 0.8996], ["O", 0.7387, 0.3732, 0.7567], ["Si", 0.0284, 0.581, 0.7822], ["O", 0.9165, 0.5791, 0.9372], ["O", 0.2497, 0.5024, 0.5341], ["O", 0.7242, 0.5559, 0.7882], ["O", 0.5186, 0.3813, 0.769], ["Si", 0.6613, 0.1559, 0.5064], ["O", 0.4573, 0.7724, 0.5751], ["O", 0.3592, 0.6474, 0.7893], ["Hf", 0.5955, 0.7397, 0.6087], ["O", 0.4103, 0.1754, 0.8072], ["Hf", 0.4688, 0.4081, 0.6371], ["O", 0.1039, 0.7901, 0.9152], ["O", 0.7431, 0.5467, 0.7033], ["O", 0.4341, 0.4136, 0.4718], ["O", 0.9877, 0.0388, 0.8829], ["Hf", 0.9651, 0.3458, 0.598], ["O", 0.9336, 0.5271, 0.7487], ["O", 0.7273, 0.7594, 0.4816], ["O", 0.0504, 0.0177, 0.9599], ["O", 0.6878, 0.5876, 0.9715], ["O", 0.8259, 0.4584, 0.5815], ["O", 0.7618, 0.6548, 0.6228], ["O", 0.8705, 0.3887, 0.9873], ["Hf", 0.3822, 0.4858, 0.8014], ["O", 0.7588, 0.3782, 0.9087], ["O", 0.714, 0.6156, 0.8798], ["O", 0.5235, 0.8858, 0.7801], ["O", 0.7294, 0.0359, 0.5178], ["O", 0.0751, 0.2262, 0.623], ["Hf", 0.1327, 0.315, 0.7553], ["O", 0.9824, 0.2214, 0.7414], ["O", 0.7247, 0.56, 0.5218], ["O", 0.437, 0.1106, 0.603], ["Hf", 0.4015, 0.7863, 0.5183], ["O", 0.1164, 0.1096, 0.4537], ["O", 0.1023, 0.4613, 0.7952], ["Hf", 0.8458, 0.4223, 0.5151], ["Hf", 0.9192, 0.3956, 0.9261], ["O", 0.4476, 0.3039, 0.6858], ["Si", 0.6483, 0.6395, 0.4894], ["O", 0.2228, 0.0568, 0.8696], ["O", 0.9898, 0.2675, 0.8828], ["Hf", 0.678, 0.9449, 0.7998], ["O", 0.3512, 0.8602, 0.8495], ["O", 0.2395, 0.1671, 0.7447], ["O", 0.4395, 0.3387, 0.5802], ["Hf", 0.0912, 0.623, 0.9285], ["Hf", 0.3682, 0.8213, 0.7891], ["O", 0.2585, 0.7277, 0.4871], ["Si", 0.6349, 0.4307, 0.7948], ["O", 0.1709, 0.7494, 0.5596]]}, "definitions": "The barrier for holes is the channel's valence edge less the insulator's, and that for electrons is the insulator's conduction edge less the channel's. By our own rule, the glass's valence edge passes over one filled level for every 20 anions, which in oxides usually puts it 0.2 to 0.7 eV under the highest, and with nitrogen can put it further. Its conduction edge passes over up to as many empty levels that are spread over fewer than ten atoms.", "run_times": ["r²SCAN and HSE06 on the channel's crystal in our DFT code (8 atoms): 46 s on 16 vCPUs (Intel Xeon).", "melt, quench and vibrations of the glass with PET-MAD, 6 runs (105 atoms): 2,193 to 2,435 s each on 4 vCPUs (AMD EPYC).", "r²SCAN relaxation of the glass in our DFT code, 6 runs (105 atoms): 224 to 977 s each on 16 vCPUs (AMD EPYC, Intel Xeon).", "levels of the glass in our DFT code, once with HSE06 and twice with dielectric-dependent PBE0, 6 runs (105 atoms): 405 to 776 s each on 16 vCPUs (AMD EPYC, Intel Xeon).", "melt and quench of the insulator on the channel with PET-MAD, 10 runs (235 atoms): 507 to 1,144 s each on 16 vCPUs (AMD EPYC, Intel Xeon).", "r²SCAN relaxation of the stack in our DFT code, 10 runs (235 atoms): 318 to 927 s each on 16 vCPUs (AMD EPYC, Intel Xeon)."]}